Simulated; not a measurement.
{"formula": "YAg(CO3)2", "space_group": "C2/c", "property": "Seebeck coefficient against doping and temperature", "of": {"carriers": "holes"}, "method": {"name": "Boltzmann equation at a constant relaxation time, on r²SCAN's bands with spin–orbit coupling", "program": "The DFT code and BoltzTraP2 26.3.1", "known_error": "In our only tests with gaps over 1 eV in r²SCAN, on three oxides and TiCoSb, whose gaps reach 2.2 eV, it fell short of all 14 measured coefficients, typically by a third."}, "notes": ["BoltzTraP2 interpolated the bands from 110 k-points that symmetry leaves distinct, and misses further points near the edges by about 1 meV.", "Each mass is that of one parabolic band with as many holes and the same conductivity or Seebeck coefficient.", "The values without an axis are for grains of all orientations side by side. In so low a symmetry the axes are the conductivity's principal ones, which are found anew at each doping and temperature.", "While one sign of carrier conducts, the coefficient depends on how the relaxation time changes with energy, and not on its length. The second set of values has scattering in proportion to the density of states, which in doped crystals missed measurements by more, nearly always falling short, and sometimes had the wrong sign.", "Doping only moves the Fermi level in the static crystal's bands, which is crude at 10²¹ per cm³. Phonon drag and polarons are left out, and whether the crystal can be so doped or so heated isn't calculated.", "The remaining notes are on the crystal's structure and ground state.", "r²SCAN puts Cu's and Ag's filled d levels too high, so such a compound's gap is typically 0.8 to 1.5 eV too narrow, and can close."], "caution": "Some of these results are doubtful; see the notes after them.", "values": {"net_doping_per_cm3": [1e+18, 1e+19, 1e+20, 1e+21], "seebeck_coefficient_microvolt_per_K": {"300 K": [805, 606, 408, 208], "600 K": [837, 638, 440, 239], "900 K": [844, 646, 447, 245]}, "seebeck_coefficient_with_scattering_by_density_of_states_microvolt_per_K": {"300 K": [806, 608, 410, 219], "600 K": [882, 684, 485, 288], "900 K": [890, 692, 493, 293]}, "seebeck_coefficient_by_axis_microvolt_per_K": {"best conducting": {"300 K": [789, 590, 392, 191], "600 K": [830, 631, 433, 234], "900 K": [845, 646, 448, 247]}, "second": {"300 K": [825, 627, 428, 231], "600 K": [846, 648, 449, 245], "900 K": [843, 644, 445, 241]}, "third": {"300 K": [823, 625, 426, 224], "600 K": [841, 643, 444, 242], "900 K": [845, 647, 448, 246]}}, "conductivity_over_relaxation_time_1e18_per_ohm_m_s": {"300 K": [0.0013, 0.013, 0.13, 1.2], "600 K": [0.0008, 0.008, 0.08, 0.76], "900 K": [0.00059, 0.0059, 0.059, 0.56]}, "conductivity_over_relaxation_time_by_axis_1e18_per_ohm_m_s": {"best conducting": {"300 K": [0.0021, 0.021, 0.21, 1.9], "600 K": [0.0012, 0.012, 0.12, 1.1], "900 K": [0.00086, 0.0086, 0.085, 0.82]}, "second": {"300 K": [0.001, 0.01, 0.1, 0.94], "600 K": [0.00072, 0.0072, 0.072, 0.69], "900 K": [0.00054, 0.0054, 0.054, 0.51]}, "third": {"300 K": [0.00075, 0.0075, 0.074, 0.72], "600 K": [0.0005, 0.005, 0.05, 0.48], "900 K": [0.00038, 0.0038, 0.038, 0.36]}}, "fermi_level_below_the_valence_band_top_eV": {"300 K": [-0.2, -0.14, -0.08, -0.02], "600 K": [-0.44, -0.32, -0.2, -0.08], "900 K": [-0.69, -0.51, -0.33, -0.14]}, "conductivity_mass_in_electron_masses": {"300 K": [22, 22, 22, 24], "600 K": [35, 35, 35, 37], "900 K": [48, 48, 48, 50]}, "seebeck_mass_in_electron_masses": {"300 K": [11, 11, 11, 10], "600 K": [7.1, 7.1, 7.1, 6.7], "900 K": [5.0, 5.0, 5.0, 4.7]}, "highest_power_factor_over_relaxation_time_1e10_W_per_m_K2_s": {"300 K": 5.1, "600 K": 4.3, "900 K": 3.4}, "doping_at_that_power_factor_per_cm3": {"300 K": 1e+21, "600 K": 1e+21, "900 K": 1e+21}, "seebeck_coefficient_at_that_power_factor_microvolt_per_K": {"300 K": 208, "600 K": 239, "900 K": 245}, "gap_of_these_bands_eV": 3.6}, "structure": {"cell": {"a": 9.583, "b": 8.234, "c": 7.195, "beta": 119.97}, "sites": [["Ag", "4e", 0, 0.0704, 0.25], ["Y", "4e", 0, 0.5873, 0.25], ["C", "8f", 0.239, 0.3642, 0.2792], ["O", "8f", 0.0932, 0.3753, 0.1169], ["O", "8f", 0.1537, 0.2151, 0.7327], ["O", "8f", 0.2364, 0.0565, 0.5526]], "relaxed_in": "r²SCAN", "starting_structure": "a calculated one from the Alexandria database"}, "ground_state": {"method": "r²SCAN", "program": "dft", "energy_above_hull_meV_per_atom": 9, "magnetic_order": "none"}, "notes_on_the_results": {"notes": ["The holes are so heavy that they may hop rather than move in bands, which the calculation assumes.", "The bands have a gap of 3.60 eV, against a gap of 3.63 eV without spin–orbit coupling.", "Within 0.3 eV of their top, the valence bands have maxima at a point near k = (0.13, 0, 0.18) (2 valleys) and at the zone-boundary point k = (0, 0, 0.5) (one valley, 0.06 eV lower). Here k is in the reciprocal axes of the conventional cell. Valleys with a barrier of under 15 meV between them count as one.", "The highest power factor is sought among the dopings of 10¹⁷ to 10²¹ per cm³ that give the coefficient the carriers' own sign, and leave the Fermi level within 0.5 eV of the gap. At 300, 600 and 900 K it is still rising at one of those limits."]}, "run_times": {"this_property": ["r²SCAN+SOC single point with band energies, 3 runs (20 atoms, 36 k-points): from 9 s (bands at 14 k-points) to 29 s (bands at 74 k-points) on 16 vCPUs, summing to 59 s.", "BoltzTraP2, band interpolation and Boltzmann transport (20 atoms, 10 bands, 110 irreducible k-points): 7 s on 4 vCPUs (AMD EPYC).", "BoltzTraP2, band interpolation and search for valleys (20 atoms, 10 bands, 110 irreducible k-points): 3 s on 4 vCPUs (AMD EPYC).", "Together these used 16 vCPU-minutes."]}}